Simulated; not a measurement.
{"film": "amorphous In–Ga–Zn oxide (In:Ga:Zn = 3:2:1)", "defect": "one added H", "method": "Plane-wave PAW DFT in VASP 6.6.1, with the potentials In_d, Ga_d_GW, Zn, O and H, at 450 eV, in a periodic amorphous cell of about 72 metal atoms, made self-consistent at the one k-point (¼, ¼, ¼). Each run begins with a rough one in PBEsol, which in a charged cell gives a BRMIX warning, as it starts from neutral atoms. Every run is a single point at a structure that r²SCAN relaxed in our DFT code, in a cell that a learned potential had quenched. A defect's structure is a minimum from a search about one site. It needn't be the lowest there, nor its charge the stable one. The cell has one defect for about 100 O, and a uniform background cancels any charge. Its O are matched to the perfect film's by the least movement, which also names any vacant site, and a distance from the defect is from the nearest of that site and its H. r²SCAN and LAK are meta-GGAs, and HSE06 is a screened hybrid. A quadrupole coupling, as NMR sees it, is C_Q = eQV_zz/h, where V_zz is the largest principal value in size of the electric field gradient at the nucleus, with the atoms at rest and no spin. η is that tensor's asymmetry, from 0 to 1, and near 1 the sign of C_Q means little. Q is 2.85783 for ²H, −25.58 for ¹⁷O, 772 for ¹¹⁵In, 107 for ⁷¹Ga and 122 for ⁶⁷Zn, in mb (Pyykkö, Mol. Phys. 116, 1328, 2018), the last good to 8%. The cores are frozen, so their polarisation is left out. The atoms described are any H, any hydroxyl's O, the nearest metal to any H on metal and, where electrons are trapped, the nearby metal or pair of metals whose spheres gain most s electrons in r²SCAN. Beside an H, those must also match the metals that hold the electrons in our DFT code. If that leaves no O or no metal, the most changed one is added, which is that within 4 Å whose 1s level the defect moves most, up or down. In, Ga and Zn count as bonded to O within 2.65, 2.35 and 2.5 Å, and to H within 2.45, 2.2 and 2.25, and H to O within 1.3.", "film's_making": "The film is modelled by 8 cubic, periodic and stoichiometric cells of 174 atoms, with no surface and no hydrogen of their own. A learned potential cooled each from a melt, at 10 K/ps from 1,900 to 700 K, at no pressure. r²SCAN relaxed the cells to zero pressure, though a cube keeps a shear stress of about 1 GPa, and aged them: it put a vacancy (neutral, and +2) or a proton at each O, or a hydride beside each metal atom, relaxed, undid that and relaxed again, and kept any form that was over 0.04 eV lower with no O–O or metal–metal bond. A wider search can still find lower ones. A sputtered or ALD film isn't made so, and its structure may differ.", "known_errors": "Against PySCF's r²SCAN with all electrons in 11 small molecules, the gradients at In, Ga and Zn were on average 10 to 12% too small with the usual potentials, and 2 to 4% with semicore ones, which free the next s and p shells. With either they were about 4% too small at O, and 3% too large at H. In four cells of amorphous InGaZnO₄, semicore potentials raised In's by 10%, Ga's by 9% and Zn's by 4%. No value here is corrected for that. In five defects' cells with the usual potentials, a cutoff of 600 eV or four k-points moved an element's in r²SCAN by under 1% on average. No larger cell was tried, and no second code has repeated a film.", "lab_check": "Against seven measured couplings of Zn, Ga and O in crystalline oxides and hydroxides, r²SCAN's median miss was 20%, which misses our bar of 15%, LAK's 20% and HSE06's 18%. r²SCAN's were 20 to 26% too small at three Ga, 43% at the one Zn, and up to 17% too large at three O. With semicore potentials, which we tried afterwards, its median miss was 18%. We found none at In or H, or in a film.", "series": "Quadrupole couplings: added H atoms in amorphous In–Ga–Zn oxide (In:Ga:Zn = 3:2:1)", "cell": {"name": "cell 4, site 166", "atoms_with_no_defect": "In36 Ga24 Zn12 O102", "side_Å": 13.03, "film's_density_g/cm³": 6.15}, "charge": "−1", "hydrogen_is": "a hydroxyl", "atoms_within_4_Å_of_the_defect_or_described_below,_by_their_numbers_in_this_cell,_xyz_in_Å": "H 174: 0.00 0.00 0.00; O 142: 0.15 -0.35 -0.89; In 13: -1.15 -2.17 -0.86; Zn 60: 0.09 1.38 -2.24; In 29: 2.40 -0.48 -1.10; O 102: -0.30 -2.53 1.03; Ga 39: -2.59 0.97 -0.19; O 166: -2.69 -0.84 -0.21; O 101: -1.49 2.04 -1.28; O 107: -2.11 1.25 1.56; O 172: 2.81 0.84 0.57; O 170: 0.82 2.87 0.21; Ga 58: 1.44 2.03 1.70; O 157: 2.61 -1.91 0.59; O 129: 2.02 1.52 -2.13; O 146: 1.82 0.63 2.99; Ga 37: 1.41 -3.24 1.06; O 164: -0.06 2.50 3.01; In 30: -0.87 -2.36 3.01; O 110: -2.00 -1.87 -2.87; O 131: 0.17 -3.57 -1.71; In 6: 1.81 -2.64 -2.95", "about_this_form": ["In r²SCAN this form's highest filled level lies over the conduction edge or within 0.3 eV of it, so in a larger cell the band may take its electrons.", "Its H is bonded as at charge +1, and metals nearby trap the two further electrons. Except in Ga-rich films with no In, such forms nearly always lie over their site's form at +1 in HSE06, even with the Fermi level at the conduction edge."], "nuclei": [{"nucleus": "²H of atom 174", "is": "a hydroxyl's H", "neighbours_(and_how_many_O_each_metal_has)": "nearest O at 0.968 and 2.75 Å; its O has Zn at 2.20 Å (4 O), In at 2.24 Å (6 O), In at 2.26 Å (5 O)", "C_Q_MHz": {"r²SCAN": 0.302, "LAK": 0.303, "HSE06": 0.304}, "η": {"r²SCAN": 0.04, "LAK": 0.04, "HSE06": 0.04}}, {"nucleus": "¹⁷O of atom 142", "is": "a hydroxyl's O", "neighbours_(and_how_many_O_each_metal_has)": "Zn at 2.20 Å (4 O), In at 2.24 Å (6 O), In at 2.26 Å (5 O); H at 0.968 Å", "from_the_defect_Å": 0.97, "in_the_perfect_film": "In at 2.08 Å (5 O), In at 2.12 Å (5 O), In at 2.21 Å (6 O)", "moved_from_there_Å": 1.64, "in_the_perfect_film_in_r²SCAN": {"C_Q_MHz": 5.48, "η": 0.23}, "C_Q_MHz": {"r²SCAN": -7.07, "LAK": -7.46, "HSE06": -7.02}, "η": {"r²SCAN": 0.41, "LAK": 0.37, "HSE06": 0.45}}, {"nucleus": "¹¹⁵In of atom 6", "is": "a metal with a share of the trapped electrons", "neighbours": "O at 2.13, 2.19 and 2.25 Å; nearest metal In at 2.90 Å", "from_the_defect_Å": 4.35, "in_the_perfect_film": "O at 2.08, 2.12, 2.16, 2.16 and 2.32 Å; nearest metal Ga at 3.00 Å", "moved_from_there_Å": 0.78, "s_electrons_gained_in_r²SCAN": 0.22, "in_the_perfect_film_in_r²SCAN": {"C_Q_MHz": -285, "η": 0.78}, "C_Q_MHz": {"r²SCAN": -313, "LAK": -321, "HSE06": -335}, "η": {"r²SCAN": 0.72, "LAK": 0.7, "HSE06": 0.69}}], "other_atoms_within_4_Å": {"columns": "the atom (and its neighbours), its distance from the defect in Å, C_Q in MHz in the perfect film in r²SCAN, the same here in r²SCAN, LAK and HSE06, and η here in r²SCAN", "rows": ["In 13 (6 O) 2.60 183 195 195 204 0.47", "Zn 60 (4 O) 2.64 32.1 28.1 28.8 28.8 0.58", "In 29 (5 O) 2.69 156 138 141 145 0.57", "O 102 (In2Ga) 2.75 5.84 5.89 5.40 6.17 0.41", "Ga 39 (4 O) 2.77 -16.1 -17.4 -17.4 -18.1 0.47", "O 166 (In3Ga) 2.83 3.58 -3.58 -3.40 -3.71 0.93", "O 101 (In2GaZn) 2.83 -2.06 -2.26 -2.19 -2.31 0.48", "O 107 (InGa2) 2.91 4.81 4.34 3.99 4.56 0.01", "O 172 (In3Ga) 2.99 2.62 2.42 2.38 2.44 0.27", "O 170 (In2Ga) 3.00 5.39 5.18 -4.84 5.41 0.96", "Ga 58 (5 O) 3.01 -25.8 -25.5 -25.8 -26.6 0.33", "O 157 (In2Ga) 3.29 4.52 4.79 4.41 5.00 0.33", "O 129 (In2Zn2) 3.30 2.53 3.06 2.87 3.21 0.42", "O 146 (In3Ga) 3.55 1.51 1.55 -1.40 1.66 0.78", "Ga 37 (4 O) 3.69 14.9 16.0 16.1 16.4 0.47", "O 164 (InGa2Zn) 3.92 -2.53 -2.55 -2.46 -2.62 0.50", "In 30 (5 O) 3.92 -262 -292 -289 -308 0.57", "O 110 (In3Ga) 3.97 1.93 1.71 1.58 1.79 0.41", "O 131 (In2Ga) 3.97 3.87 4.13 3.84 4.28 0.52"]}, "run_times": ["r²SCAN ground state, with core levels and field gradients, in VASP, 2 runs (174 to 175 atoms): 548 to 782 s each on 16 vCPUs (AMD EPYC).", "LAK ground state, with core levels and field gradients, in VASP (175 atoms): 626 s on 16 vCPUs (AMD EPYC).", "HSE06 ground state, with core levels and field gradients, in VASP (175 atoms): 2,841 s on 16 vCPUs (AMD EPYC)."]}